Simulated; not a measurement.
{"formula": "La6BiSe3S2", "space_group": "C2/m", "property": "electric field gradients and quadrupole couplings", "method": {"name": "r²SCAN+rVV10", "program": "dft", "known_error": "In our tests on 74 crystals, 83 quadrupole couplings of various elements lay typically 10% from the measured ones, and within 25% four times in five, though small ones can be far off."}, "notes": ["The gradients are for atoms at rest. Vzz is the tensor's principal value of largest size. A coupling is the size of eQVzz/h, for the isotope's tabulated quadrupole moment Q (Stone, IAEA, INDC(NDS)-0833, 2021, and for Bi arXiv:2503.19488). A site's number counts its element's sites in the structure's order. The gradients are calculated with harder PAW data than usual, which can change the gradients at elements other than Bi by about a tenth.", "Spin–orbit coupling is left out, which can move the gradients at and beside Bi. In our tests it moved some heavy elements' by next to nothing, and Bi's in Bi₂Se₃ by over half."], "caution": "Some of these results are doubtful; see the notes after them.", "values": {"sites": {"La1": {"Vzz_1e21_V_per_m2": 1.01, "asymmetry": 0.67, "isotope": "139La", "quadrupole_coupling_size_MHz": 5.03, "highest_NQR_line_MHz": 1.03}, "La2": {"Vzz_1e21_V_per_m2": -5.0, "asymmetry": 0.13, "isotope": "139La", "quadrupole_coupling_size_MHz": 24.9, "highest_NQR_line_MHz": 5.33}, "La3": {"Vzz_1e21_V_per_m2": 5.2, "asymmetry": 0.26, "isotope": "139La", "quadrupole_coupling_size_MHz": 25.9, "highest_NQR_line_MHz": 5.51}, "Bi": {"Vzz_1e21_V_per_m2": 2.42, "asymmetry": 0.66, "Vzz_axis": "along a", "isotope": "209Bi", "quadrupole_coupling_size_MHz": 24.7, "highest_NQR_line_MHz": 3.97}, "Se1": {"Vzz_1e21_V_per_m2": 4.28, "asymmetry": 0.33}, "Se2": {"Vzz_1e21_V_per_m2": -2.5, "asymmetry": 0.31}, "S": {"Vzz_1e21_V_per_m2": -0.68, "asymmetry": 0.19, "isotope": "33S", "quadrupole_coupling_size_MHz": 1.14, "highest_NQR_line_MHz": 0.571}}}, "structure": {"cell": {"a": 18.817, "b": 4.322, "c": 8.651, "beta": 103.33}, "sites": [["La", "4i", 0.1707, 0, 0.5754], ["La", "4i", 0.1732, 0, 0.0993], ["La", "4i", 0.4935, 0, 0.7325], ["Bi", "2a", 0, 0, 0], ["Se", "2c", 0, 0, 0.5], ["Se", "4i", 0.3376, 0, 0.1684], ["S", "4i", 0.3314, 0, 0.6641]], "relaxed_in": "r²SCAN+rVV10", "starting_structure": "a calculated one from the Alexandria database"}, "ground_state": {"method": "r²SCAN+rVV10", "program": "dft", "energy_above_hull_meV_per_atom": 48, "magnetic_order": "none"}, "notes_on_the_results": {"notes": ["At Bi, a coarser mesh of k-points changes the gradient by 15%.", "By Löwdin's projections, Bi's p orbital along the axis of Vzz holds 1.27 electrons, and the two across it 1.26 each on average. These counts move charge from anions to cations, so they compare only between sites with like neighbours, and to about 0.03 electron. In our tests an imbalance of under 0.2 electron followed the gradient poorly.", "At La1, La2, La3, Se1, Se2 and S, a coarser mesh of k-points may change the gradient by up to a quarter, or by 0.04 × 10²¹ V/m² where it is small."]}, "run_times": {"this_property": ["r²SCAN+rVV10 single point with electric field gradients, 2 runs (12 atoms, 800 eV cutoff): 61 s (288 k-points) and 1.9 min (600 k-points) on 16 vCPUs (AMD EPYC).", "r²SCAN+rVV10 single point (12 atoms, 288 k-points): 35 s on 16 vCPUs (AMD EPYC).", "Together these used 55 vCPU-minutes."]}}